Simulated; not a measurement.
{"formula": "LiWCl6", "space_group": "P1", "property": "orbital make-up of the electronic states", "method": {"name": "r²SCAN+U+rVV10 (U = 3 eV on W), with Löwdin's projections of the states", "program": "our DFT code", "known_error": "In our tests on eleven compounds of Cr to Ni, VASP's U, which acts on other orbitals than our DFT code's, gave the d states 1 to 9 points more of the valence edge, in one made the lowest empty state another band's, and moved the d states' centre up by up to 0.4 eV and the anion's p down by up to 0.6 in the five where those were compared, while another choice of orbitals often changes a share by 10 to 60% of itself."}, "notes": ["Our DFT code projects the states on free atoms' orbitals, made orthogonal by Löwdin's method, and our own script averages over energy, so counts and shares are approximate.", "A shell's centre is the mean energy of the middle 80% of its filled states, over all its element's atoms, and its marks are the means around their 10% and 90% points. Its count includes its share of the bonds, so a formally empty shell has one too.", "Energies are from the valence-band top, and states are counted down to −17 eV. A shell may have gaps between its marks, so its centre is a mean and needn't be a level. Weight in a distant band can pull a mark far out, and the centre too.", "The U lowers the filled states of the shell that it acts on and raises the empty ones, so these figures depend on its size.", "The shares of the highest filled and the lowest empty state are means over any states that are degenerate with them. Those within 0.3 eV can differ, since a flatter band nearby can outweigh that state.", "The rest of the states lies in shells that aren't named, such as most elements' outer s, or in no orbital, as between the atoms. Most metals' empty p shells aren't projected on, so their neighbours' counts and shares take in part of that weight.", "These states are calculated without spin–orbit coupling, which would split W 5d.", "The remaining notes are on the crystal's structure and ground state.", "The magnetic orders were compared without spin–orbit coupling, which is strong on W, and can change which is lowest.", "r²SCAN+U+rVV10 can choose the wrong magnetic order, or give one to a crystal that really has none.", "A U can give moments to a compound with one d electron that really has none, as it does the metal SrVO₃, and VO₂, whose ions really pair.", "With a U, an order of the d orbitals can distort a crystal far more than it really does."], "caution": "The crystal's structure or ground state is in some doubt; see the notes after the results.", "structure": {"cell": {"a": 9.11, "b": 9.119, "c": 9.122, "alpha": 84.92, "beta": 85.06, "gamma": 85.02}, "sites": [["Li", "1a", 0, 0, 0], ["Li", "1a", 0.001, 0.4988, 0.5034], ["Li", "1a", 0.5013, 0.4984, 0.9988], ["Li", "1a", 0.8373, 0.3335, 0.8373], ["W", "1a", 0.1697, 0.6642, 0.17], ["W", "1a", 0.1837, 0.1577, 0.6628], ["W", "1a", 0.662, 0.1584, 0.1841], ["W", "1a", 0.6627, 0.6799, 0.6627], ["Cl", "1a", 0.089, 0.4317, 0.246], ["Cl", "1a", 0.0922, 0.2417, 0.9022], ["Cl", "1a", 0.098, 0.9259, 0.7473], ["Cl", "1a", 0.0997, 0.7358, 0.4097], ["Cl", "1a", 0.2355, 0.0856, 0.4328], ["Cl", "1a", 0.2413, 0.9018, 0.0972], ["Cl", "1a", 0.2464, 0.5805, 0.9364], ["Cl", "1a", 0.251, 0.3985, 0.5888], ["Cl", "1a", 0.4048, 0.0955, 0.7546], ["Cl", "1a", 0.4064, 0.5923, 0.2429], ["Cl", "1a", 0.4299, 0.2429, 0.0992], ["Cl", "1a", 0.432, 0.7319, 0.5916], ["Cl", "1a", 0.5893, 0.9283, 0.2362], ["Cl", "1a", 0.5901, 0.7468, 0.9036], ["Cl", "1a", 0.5947, 0.4316, 0.7456], ["Cl", "1a", 0.6004, 0.2492, 0.4053], ["Cl", "1a", 0.7444, 0.0908, 0.9361], ["Cl", "1a", 0.7459, 0.5945, 0.4309], ["Cl", "1a", 0.7466, 0.3979, 0.093], ["Cl", "1a", 0.7544, 0.9009, 0.5999], ["Cl", "1a", 0.9023, 0.5882, 0.747], ["Cl", "1a", 0.9034, 0.0842, 0.2504], ["Cl", "1a", 0.9356, 0.2412, 0.5948], ["Cl", "1a", 0.9372, 0.7431, 0.0887]], "relaxed_in": "r²SCAN+U+rVV10 (U = 3 eV on W)", "starting_structure": "a measured one from the Crystallography Open Database"}, "values": {"filled_shells": {"W 5d": {"electrons_per_atom": 4.1, "centre_eV": null, "lower_mark_eV": null, "upper_mark_eV": -1.3}, "Cl 3p": {"electrons_per_atom": 5.4, "centre_eV": -2.69, "lower_mark_eV": -4.7, "upper_mark_eV": -1.3}}, "shares_within_0.3_eV_of_the_valence_band_top_percent": {"Cl 3p": 59, "W 5d": 39, "the rest": 2}, "shares_within_0.3_eV_of_the_conduction_band_bottom_percent": {"W 5d": 66, "Cl 3p": 31, "the rest": 3}, "shares_of_the_highest_filled_state_percent": {"Cl 3p": 61, "W 5d": 37, "the rest": 2}, "shares_of_the_lowest_empty_state_percent": {"W 5d": 69, "Cl 3p": 28, "the rest": 3}, "other_spins_edge_below_the_valence_band_top_eV": 0.12, "other_spins_edge_above_the_conduction_band_bottom_eV": 0.17, "top_and_bottom_have_opposite_spins": false}, "ground_state": {"method": "r²SCAN+U+rVV10", "program": "our DFT code", "energy_above_hull_meV_per_atom": 0, "magnetic_order": "ferrimagnetic", "kind_of_order_is_decided_in_this_method": false}, "notes_on_the_results": {"notes": ["Part of W 5d lies far down, among the s bands, which pull its lower mark down to −10.4 eV, and can pull its centre too, which comes out at −4.33 eV, so neither is given as a value.", "The remaining notes are on the crystal's structure and ground state.", "The crystal's structure is within 0.1 Å of space group R3.", "The crystal's relaxation began in space group R3 with 32 atoms in the primitive cell, and didn't keep that symmetry.", "Learned potentials relaxed some other structures of this formula and put them higher, and DFT didn't calculate them, so one may still be lower.", "The electrons with a U may settle in several states, and this is the lowest that a search found in this cell.", "The gap in r²SCAN+U+rVV10 may be too narrow, but a U on Mo or W can also open a gap in a crystal that is really a metal."]}, "run_times": {"this_property": ["Our DFT code, r²SCAN+U+rVV10 single point with density of states (32 atoms, 3×3×3 k-mesh, 6×6×6 k-mesh for the density of states, spin-polarised): 16 min on 16 vCPUs (AMD EPYC)."]}}